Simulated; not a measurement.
{"step": "Zn(C2H5)* + WO2Cl2* → Zn(C2H5)Cl* + WO2Cl*", "face": "W(110)", "about": "Part of a network of reactions for the thermal atomic layer deposition of W on itself. The slab was cut from the crystal at rev-vdW-DF2's lattice (a = 3.172 Å), and is 6.7 Å thick, with its lowest 50% of atoms held. In rev-vdW-DF2's tests of this slab with Cl, CO and an adatom, a finer k-mesh than the energies' moved an energy of adsorption by up to 0.04 eV (2.1%), a wider cell (where the site was the same) by 0.010 eV (0.5%), and more held layers by 0.02 eV (0.8%), where the percentages are of those energies' mean size.", "method": "Plane-wave PAW DFT in our DFT code. rev-vdW-DF2 made the structures and vibrations, from starts that learned potentials proposed, and r²SCAN+rVV10, optB88-vdW and RPBE are single points on those structures. optB88-vdW is close kin to rev-vdW-DF2, so their agreement shows little, and RPBE has no dispersion, so it binds large fragments too weakly. A star marks what is adsorbed. Each fragment is alone in its cell on a clean face, where a film that grows is crowded and rough. Energies are electronic, with no zero-point energy unless they say so. The slab is W64, with its lowest 32 atoms held, in a cell of 1.14 nm² by 25 Å, with a dipole correction. Its k-mesh is 3×3 for structures and 3×3 for energies, which are extrapolated from a Gaussian smearing of 0.2 eV. Each energy had a search for lower electronic states. rev-vdW-DF2's also tested for a magnet, and the other methods have spin only where it found one. Reactants and products are each at their lowest found, and apart, from runs that aren't among those timed here. For a metal complex that any cycle doses, a whole silane, H2, O2, O3 and N2O, that is only among the forms in which it lands from the gas.", "search": "The learned potential PET-MAD began 36 scans and 80 guesses with the bonds half made, and refined the lowest.", "known_errors": ["Against 9 binding energies of H, O and small molecules on Ru, Rh and Ir, derived from measurements, the mean absolute error was 0.33 eV (29% of the mean size) in rev-vdW-DF2, 0.49 (43%) in r²SCAN+rVV10, 0.33 (29%) in optB88-vdW and 0.29 (25%) in RPBE. In rev-vdW-DF2, all of them were too strong. RPBE's error is mostly that of NH₃ and two alkanes, which it binds too weakly or not at all. In rev-vdW-DF2, 7 differences between them of over 0.2 eV (0.61 on average) were 25% off, and 100% had the right sign. So rev-vdW-DF2 missed our pass mark (0.2 eV and 25%, with differences under 50% off and 85% right in sign). Trends between faces are barely tested. No measured case had a halogen, a precursor or a large ligand, or was on Mo or a compound.", "In all 26 whole reactions that were checked against tabulated enthalpies (of metal halides, carbonyls and RuO₄), all four methods put the way from the gaseous precursor to the film too far uphill, by a mean 1.6 to 1.9 eV a molecule (47% to 57% of the mean size). Their spread doesn't show this error, and how it's shared among the steps is unknown.", "A random 162 steps were searched again on PET-MAD alone, about three times as hard and from another seed. In rev-vdW-DF2 its top was over 0.1 eV lower (about 14% of a typical barrier) in 24, and that much higher in 11. Only 10 of the lower ones were converged saddles that lead to the products, and those were at most 0.5 eV lower.", "As a test of the program alone, VASP made r²SCAN+rVV10 single points on the same structures for 1099 steps of smaller fragments without spin. Its barriers differed from our DFT code's by a mean 0.004 eV (0.6% of their mean size), and by at most 0.03."], "outcome": "Its barrier is unknown, which doesn't show that the step is slow. The search with the potential found no path from these reactants to these products.", "notes": ["Zn(C2H5)Cl* has no energy, as it relaxed to Zn(C2H5)* + Cl*."], "doubts": ["Some of these results are doubtful; see the notes after them."], "notes_on_the_results": {"doubts": ["WO2Cl2* has a pose 0.30 eV lower in rev-vdW-DF2 that counts as broken, though its W–Cl distance is only 3.27 Å, so its energy depends on where a bond is taken to end."]}, "run_times": ["a search for a fragment's poses with the learned potential PET-MAD (72 atoms): 353 s on 16 vCPUs (AMD EPYC).", "a search for a step's saddles with the learned potential PET-MAD (77 atoms): 956 s on 16 vCPUs (Intel Xeon)."]}